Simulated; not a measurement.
{"formula": "TiCr5", "space_group": "Cmmm", "property": "relaxed structure and formation energy", "method": {"name": "r²SCAN", "program": "dft", "known_error": "On magnetic metals in our tests, it missed measured formation enthalpies by 0.08 eV per atom and volumes by 2% on average. Its competing phases and elements may have used any of our builds. Put on one zero, their energies agreed within 0.13 meV per atom in nine of ten, but about one magnetic run in fifty ended in another state."}, "notes": ["A learned potential took the relaxation's first steps, and DFT finished it. No distortion of lower symmetry was looked for, except any that an order of spins or orbitals brings, so the crystal may be unstable against one.", "The hull is built from a list of measured and predicted phases of these elements, in the same method. Most of those were relaxed by a learned potential and then loosely by DFT, which in a few left the potential's cell as it was.", "In our tests the cohesive energies of 22 transition metals missed by 0.4 eV per atom on average, and a compound carries its elements' errors in proportion.", "The states at the Fermi level are averaged over about 0.1 eV.", "A label such as Cr1 counts that element's sites, in the structure's order.", "The formation energy is relative to ω-Ti (lower in r²SCAN than its usual form) and antiferromagnetic bcc Cr.", "Our list of phases has no other structure of this formula, so none was compared.", "r²SCAN puts the magnetic metals Cr, Fe and Co too low in energy beside many of their compounds, so one that has been made can seem unstable, most of all where that element is among its competing phases. In our tests, the formation energies of CoSb, Co₂P, Zr₂Co, HfCo₂, FeGe, FeSi and Cr₃Si lay about 0.1 to 0.2 eV per atom above measured ones, but those of Pt's alloys with Cr or Fe (CrPt₃, FePt, FePt₃ and Fe₃Pt) lay about as far below.", "r²SCAN can give a metal moments that are too large, or that the real one lacks, and can choose the wrong order.", "r²SCAN's large moments on Cr made several metals' volumes over 5% too large in our tests."], "values": {"formation_energy_eV_per_atom": 0.067, "energy_above_hull_meV_per_atom": 67, "cohesive_energy_eV_per_atom": 3.62, "band_gap_eV": 0.0, "states_at_fermi_level_per_eV_per_atom": 0.51, "unenhanced_sommerfeld_coefficient_mJ_per_K2_per_mol_of_atoms": 1.19, "density_g_per_cm3": 6.26, "volume_Å3_per_atom": 13.61, "magnetic_order": "ferrimagnetic", "kind_of_order_is_decided_in_this_method": true, "net_moment_μB_per_formula_unit": 1.75, "dimensions_of_bonding": 3, "is_polar": false, "nearest_neighbours_Å": {"Cr–Cr": 2.56, "Ti–Cr": 2.61}, "neighbours": {"Ti": "12 Cr (4 at 2.61, 4 at 2.65 and 4 at 3.01 Å) and 2 Ti at 2.99 Å", "Cr1": "10 Cr (4 at 2.60, 2 at 2.99 and 4 at 3.06 Å) and 4 Ti at 2.61 Å", "Cr2": "12 Cr (8 at 2.56 to 2.61 and 4 at 2.99 to 3.03 Å) and 2 Ti at 3.01 Å", "Cr3": "12 Cr (6 at 2.56 to 2.61 and 6 at 2.93 to 3.06 Å) and 2 Ti at 2.65 Å"}, "lowest_mixture_of_other_formulas": [{"formula": "Cr", "share_of_atoms": 0.833}, {"formula": "Ti", "share_of_atoms": 0.167}], "energy_above_that_mixture_meV_per_atom": 67}, "structure": {"cell": {"a": 4.267, "b": 12.791, "c": 2.992}, "sites": [["Ti", "2a", 0, 0, 0], ["Cr", "2c", 0.5, 0, 0.5], ["Cr", "4i", 0, 0.334, 0], ["Cr", "4j", 0, 0.1714, 0.5]], "relaxed_in": "r²SCAN", "before_relaxation": {"source": "a calculated one from the Alexandria database", "space_group": "Cmmm", "cell": {"a": 4.134, "b": 12.261, "c": 2.896}, "sites": [["Ti", "2a", 0, 0, 0], ["Cr", "2c", 0.5, 0, 0.5], ["Cr", "4i", 0, 0.3319, 0], ["Cr", "4j", 0, 0.1733, 0.5]]}}, "run_times": {"relaxation_and_ground_state": ["The learned potential PET-OMat, first guess at the structure, which DFT may not use (6 atoms): 8 s on 4 vCPUs (Intel Xeon).", "r²SCAN single point, 35 runs (spin-polarised): from 22 s (6 atoms, 120 k-points) to 9.5 min (6 atoms, 384 k-points, light settings) on 4 vCPUs, summing to 78 min.", "r²SCAN single point, 4 runs (12 atoms, spin-polarised, light settings): from 14 s (216 k-points) to 43 s (240 k-points) on 16 vCPUs (AMD EPYC), summing to 2.0 min.", "r²SCAN relaxation, 5 runs (6 atoms): from 13 s (432 k-points, spin-polarised, 2 steps) to 57 s (486 k-points, spin-polarised, 7 steps) on 4 vCPUs (Intel Xeon), summing to 2.2 min.", "r²SCAN relaxation (12 atoms, 270 k-points, spin-polarised, 10 steps): 5 s on one H100 GPU.", "r²SCAN single point, 12 runs: from 7 s (6 atoms, 432 k-points, light settings) to 42 s (6 atoms, 1,080 k-points, spin-polarised) on 4 vCPUs, summing to 3.4 min.", "r²SCAN single point with band energies (6 atoms, 1,080 k-points, bands at 415 k-points, spin-polarised): 40 s on 4 vCPUs (Intel Xeon 6975P-C).", "Together these used 6.2 vCPU-hours and 5 s of an H100."]}}